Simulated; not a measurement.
{"formula": "YCo4In", "space_group": "F-43m", "property": "optical response and colour of a metal", "method": {"name": "r²SCAN", "program": "dft", "known_error": "In our tests on 21 metals, its reflectance near 633 nm missed the measured one by 4 percentage points in the median, but by 19 to 28 in copper, TiN and AuAl₂, and in an earlier test by 38 in VN."}, "notes": ["The spectrum is that of independent particles, without local fields or spin–orbit coupling. The free electrons' damping isn't calculated, but taken as 0.1 eV. The transitions between bands are smeared by 0.1 eV, and their lifetimes, which would smooth peaks and dips, are left out.", "A reflectance is a flat surface's at normal incidence, and the colour is that of its mirror reflection in daylight. They and ε are means over polarisations. The film is free-standing and has that mean ε, and the sunlight is AM1.5G. The sphere is far smaller than the wavelength, and a value for a range is a mean over photon energy. The dip is the lowest clear local minimum from 390 to 750 nm, and its place is only rough.", "These are the figures of the magnetic order that is given, and can change much with that order. The plasma energy and colour can be far off if the moments are false.", "The lowest plasmon is taken as the first energy at which ε₁ rises through zero with an ε₂ under 2, or under 5 if that zero is sharp. The strongest peak of energy loss can lie far higher. Over 8 eV ε₁ often grazes zero, so the plasmon can be many eV wide, and another zero could have counted. Its energy hasn't been tested against measurement.", "The remaining notes are on the crystal's structure and ground state.", "r²SCAN puts the magnetic metals Cr, Fe and Co too low in energy beside many of their compounds, so one that has been made can seem unstable, most of all where that element is among its competing phases.", "r²SCAN can give a metal moments that are too large, or that the real one lacks, and can choose the wrong order."], "structure": {"cell": {"a": 7.088}, "sites": [["Y", "4a", 0, 0, 0], ["Co", "16e", 0.6259, 0.6259, 0.6259], ["In", "4c", 0.25, 0.25, 0.25]], "relaxed_in": "r²SCAN", "starting_structure": "a calculated one from the Alexandria database"}, "values": {"unscreened_plasma_energy_of_free_electrons_eV": 3.68, "lowest_plasmon_eV": 14.3, "interband_onset_eV": null, "reflectance_percent": {"450 nm": 52, "550 nm": 58, "633 nm": 53, "650 nm": 52}, "permittivity_at_633_nm": {"ε1": 2.8, "ε2": 22}, "dip_in_reflectance": {"wavelength_nm": 650, "reflectance_percent": 52}, "interband_ε2": {"0.5 eV": 97, "0.75 eV": 57, "1 eV": 32, "1.25 eV": 21, "1.5 eV": 22, "2 eV": 23, "3 eV": 12, "5 eV": 8.9}, "colour_CIELAB": {"L*": 80, "a*": -4, "b*": 5, "C*": 6}, "sunlight_absorbed_by_an_opaque_piece_percent": 41, "daylight_through_a_10_nm_film_percent": 21, "absorption_of_a_small_sphere_in_water_um2_per_um3": {"400 to 700 nm": 16, "700 to 1350 nm": 5.8}, "mean_interband_ε2_from_800_to_2500_nm": 41}, "ground_state": {"method": "r²SCAN", "program": "dft", "energy_above_hull_meV_per_atom": 115, "magnetic_order": "ferromagnetic"}, "notes_on_the_results": {"notes": ["The mean ε₁ first rises through zero at 1.40 eV, but with an ε₂ of 20 that is too damped to count as a plasmon. The lowest zero that is sharp, or has little loss, is the plasmon at 14.30 eV.", "The mean ε₂ of the transitions between bands is already over 1 at 0.3 eV, the lowest energy that is looked at, so no onset is given. A clear window, in which it stays under 1 just above the plasmon, is looked for only where the plasmon lies under 5 eV.", "The absorption of a small sphere of it in water has no strong, clear peak between 0.5 and 5 eV, but rises to 59 μm² per μm³ by 5 eV. The sphere's plasmon needs ε₁ near −3.5 and a small ε₂."]}, "run_times": {"this_property": ["r²SCAN single point with independent-particle optics (6 atoms, 1,024 k-points, 103 bands, k·p interpolation between the k-points, spin-polarised): 2.6 min on 4 vCPUs (Intel Xeon)."]}}